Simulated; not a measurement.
{"material": "Ag(111) on LaAlO₃(10−14) (rhombohedral perovskite structure)", "family": "metal films on oxides and halides", "design": {"metal": "Ag(111)", "substrate": "LaAlO3(10-14)"}, "interface": "Ag(111) on LaAlO₃(10−14) (rhombohedral perovskite structure)", "metal_structure": "fcc", "model": "A clean film on a clean face, at 0 K. It is strained to a common cell with at least six of its atoms to a layer, and never to a smaller one or a multiple of that, even where the two lattices match, so it usually meets the face at many different sites. The work of adhesion is the work to part them, or twice the metal's surface energy if that is less. The contact angle follows from it by the Young–Dupré equation.", "method": "r²SCAN+rVV10 with PAW at 450 eV, in the DFT code. The learned potential PET-MAD searched for the face's reconstruction and the film's placing, and DFT relaxed the lowest that it found, with the ceramic's lower half held and the film's outer layers rigid. There is no dipole correction. Each material's crystal and surface energy, and an insulator's band edges, were calculated once beforehand, and aren't among this design's timed runs.", "check_against_measurements": {"summary": "The work of adhesion was compared with published wetting, mostly read at second hand (Harding 1970, Ogino 1973, Li 1992, Gladkikh 2015, and others). Nearly all is of liquid drops, whose works were divided by 0.78, the median ratio of the liquids' measured tensions to the calculated surface energies. On 46 pairs, changes were 0.73 J/m² off, against 0.84 for predicting none, but changes of substrate alone were no better than predicting none, and Fe, Co and Ni on silica came out about 1 J/m² too low. So the least change is supported only for a change of metal. A single contact angle, fitted to all pairs, does better, at 0.60. Pairs that reacted in the laboratory were left out, though some are allowed here, such as Ti on MgO. The angle was not scored, and the height and the barrier are unchecked. Three pairs that were found later, on Y₂O₃ and BaTiO₃, were missed by 0.4 to 0.6 J/m², and leave those figures nearly as they are. Only 16 of the listed crystals were compared, so the rest are unchecked, as are films of Sb, Bi and compounds.", "properties": {"work of adhesion": {"bar": "missed, with an error in a change of 0.73 J/m² where at most 0.45 was allowed, and 73% of signs right where 80% were needed", "least_change_taken_as_resolved": "0.8 J/m²"}}, "failed": {"a work of adhesion's change between two substrates": "an error in a change of 0.68 J/m², against a bar of 0.45 and 0.60 for predicting no change"}}, "work_of_adhesion_J_per_m2": 0.77, "work_to_part_J_per_m2": 0.77, "work_to_part_before_sides_relax_J_per_m2": 0.81, "work_to_part_by_PET_MAD_J_per_m2": 0.48, "given_back_as_sides_relax_J_per_m2": {"film": 0.01, "ceramic": 0.03}, "contact_angle_degrees": 112, "metal_surface_energy_J_per_m2": 1.24, "ceramic_surface_energy_mean_of_both_faces_J_per_m2": 1.85, "first_layer_above_highest_ceramic_atom_angstrom": 2.22, "first_layer_to_nearest_ceramic_atom": {"Ag–O": {"least_angstrom": 2.31, "mean_angstrom": 2.9, "film_atoms": 11, "film_atoms_near_the_least": 4, "near_means_within_angstrom": 0.35}, "Ag–La": {"least_angstrom": 3.3, "mean_angstrom": 3.7, "film_atoms": 11, "film_atoms_near_the_least": 6, "near_means_within_angstrom": 0.35}, "Ag–Al": {"least_angstrom": 3.36, "mean_angstrom": 3.81, "film_atoms": 11, "film_atoms_near_the_least": 5, "near_means_within_angstrom": 0.35}}, "in_the_top_angstrom_of_a_cell_of_the_bare_face": "4 O and 2 La", "area_angstrom2": 81.0, "film_principal_strains": [0.045, -0.0205], "angle_as_laid_between_film_shortest_in_plane_bond_and_face_shortest_repeat_degrees": 13.3, "k_mesh": [4, 3, 1], "electron_barrier_with_HSE06_edges_eV": 1.59, "ceramic_HSE06_gap_on_its_mesh_eV": 5.29, "barrier_range_over_the_middle_atoms_eV": 0.22, "barrier_definition": "The bulk's HSE06 conduction edge, lined up on the electrostatic potential at the slab's middle atoms, less the slab's r²SCAN+rVV10 Fermi level. The range is the span of those atoms' line-ups. That span is between single sites of a thin, relaxed slab, and isn't the mean's error. In 173 test designs the innermost atoms alone moved the mean by at most about 0.25 eV.", "bulk_HSE06_and_r2SCAN_edges_seconds_on_16_CPUs": 36, "crystals": ["LaAlO₃ is indexed in R-3c, with a = 5.353 Å, c = 13.077 Å, as DFT relaxed it. It started from the Crystallography Open Database's entry 1521190, which PET-MAD relaxed first."], "structure_relaxed_by_PET_MAD": {"cell_angstrom": [[-6.174, -4.37, 0.0], [6.185, -8.739, 0.0], [0.0, 0.0, 30.385]], "elements": ["O", "O", "O", "O", "La", "La", "Al", "Al", "Al", "Al", "La", "La", "O", "O", "O", "O", "O", "O", "O", "O", "O", "O", "O", "O", "La", "La", "La", "La", "Al", "Al", "Al", "Al", "O", "O", "O", "O", "O", "O", "O", "O", "O", "O", "O", "O", "La", "La", "La", "La", "Al", "Al", "Al", "Al", "O", "O", "O", "O", "O", "O", "O", "O", "O", "O", "O", "O", "La", "La", "Al", "Al", "La", "La", "Al", "Al", "O", "O", "O", "O", "O", "O", "O", "O", "Ag", "Ag", "Ag", "Ag", "Ag", "Ag", "Ag", "Ag", "Ag", "Ag", "Ag", "Ag", "Ag", "Ag", "Ag", "Ag", "Ag", "Ag", "Ag", "Ag", "Ag", "Ag", "Ag", "Ag", "Ag", "Ag", "Ag", "Ag", "Ag", "Ag", "Ag", "Ag", "Ag", "Ag", "Ag", "Ag", "Ag", "Ag", "Ag", "Ag", "Ag", "Ag", "Ag", "Ag"], "positions_angstrom": [[-2.1, -3.542, 5.5], [0.993, -7.912, 5.5], [-4.033, -7.357, 5.5], [-0.94, -11.727, 5.5], [-3.088, -5.456, 6.442], [0.005, -9.826, 6.442], [-3.198, -8.553, 6.59], [-0.106, -12.923, 6.59], [0.142, -6.727, 6.59], [-2.95, -2.358, 6.59], [0.008, -3.283, 6.442], [3.1, -7.653, 6.442], [-4.602, -3.309, 6.476], [-1.509, -7.679, 6.476], [1.528, -5.425, 6.476], [4.621, -9.794, 6.476], [-0.852, -5.405, 7.612], [2.24, -9.774, 7.612], [0.799, -1.192, 7.612], [3.892, -5.561, 7.612], [-2.338, -3.126, 8.087], [0.755, -7.495, 8.087], [-3.719, -7.72, 8.087], [-0.627, -12.09, 8.087], [1.563, -5.452, 9.212], [4.655, -9.821, 9.212], [-1.523, -7.638, 9.212], [-4.616, -3.268, 9.212], [-1.523, -4.365, 9.183], [1.569, -8.734, 9.183], [-4.617, -6.54, 9.183], [-1.524, -10.909, 9.183], [0.078, -3.355, 9.175], [3.17, -7.725, 9.175], [-3.133, -5.365, 9.175], [-0.04, -9.735, 9.175], [0.663, -1.079, 10.459], [3.755, -5.448, 10.459], [-0.791, -5.57, 10.459], [2.301, -9.94, 10.459], [-2.165, -3.263, 10.608], [0.928, -7.633, 10.608], [-3.792, -7.511, 10.608], [-0.699, -11.88, 10.608], [-3.064, -5.441, 11.833], [0.034, -9.81, 11.83], [0.028, -3.258, 11.831], [3.12, -7.624, 11.832], [-3.057, -8.723, 11.876], [0.036, -13.092, 11.881], [0.026, -6.533, 11.877], [-3.067, -2.166, 11.881], [-4.544, -3.348, 11.905], [-1.453, -7.715, 11.9], [1.512, -5.356, 11.903], [4.604, -9.725, 11.907], [-0.875, -5.366, 12.997], [2.223, -9.737, 13.0], [0.822, -1.214, 13.006], [3.924, -5.577, 13.002], [-3.717, -7.694, 13.464], [-0.616, -12.06, 13.474], [-2.322, -3.125, 13.474], [0.776, -7.494, 13.455], [1.581, -5.418, 14.607], [4.667, -9.786, 14.608], [-1.424, -4.482, 14.468], [1.673, -8.841, 14.46], [-1.491, -7.629, 14.593], [-4.585, -3.256, 14.628], [-4.703, -6.404, 14.47], [-1.601, -10.762, 14.468], [0.069, -3.307, 14.555], [3.156, -7.652, 14.538], [-3.092, -5.392, 14.564], [0.011, -9.755, 14.56], [-5.544, -5.248, 15.61], [-2.449, -9.592, 15.6], [-0.596, -5.684, 15.571], [2.5, -10.009, 15.592], [-2.605, -8.566, 17.785], [-7.039, -10.529, 17.809], [-5.377, -8.122, 17.858], [-1.409, -11.372, 17.775], [0.218, -8.933, 17.829], [-4.238, -10.99, 17.901], [-0.297, -14.106, 17.826], [1.367, -11.703, 17.959], [-3.132, -13.708, 17.794], [2.512, -14.499, 17.77], [-2.011, -16.483, 17.822], [-4.113, -9.268, 20.186], [-2.432, -6.902, 20.114], [-6.923, -8.884, 20.181], [-2.977, -12.073, 20.176], [-1.318, -9.682, 20.158], [-5.817, -11.651, 20.184], [-1.862, -14.826, 20.152], [-0.187, -12.454, 20.198], [-4.67, -14.403, 20.216], [0.945, -15.222, 20.186], [2.64, -12.871, 20.191], [-5.668, -9.993, 22.532], [-3.985, -7.609, 22.532], [-2.302, -5.226, 22.532], [-4.542, -12.773, 22.532], [-2.859, -10.39, 22.532], [-1.177, -8.007, 22.532], [-3.417, -15.554, 22.532], [-1.734, -13.17, 22.532], [-0.051, -10.787, 22.532], [-0.608, -15.951, 22.532], [1.074, -13.568, 22.532], [-2.674, -8.669, 24.885], [-7.165, -10.655, 24.885], [-5.482, -8.271, 24.885], [-1.548, -11.449, 24.885], [0.135, -9.066, 24.885], [-4.356, -11.052, 24.885], [-0.423, -14.23, 24.885], [1.26, -11.846, 24.885], [-3.231, -13.833, 24.885], [2.386, -14.627, 24.885], [-2.105, -16.613, 24.885]]}, "structure_relaxed_by_DFT": {"cell_angstrom": [[-6.174, -4.37, 0.0], [6.185, -8.739, 0.0], [0.0, 0.0, 30.385]], "elements": ["O", "O", "O", "O", "La", "La", "Al", "Al", "Al", "Al", "La", "La", "O", "O", "O", "O", "O", "O", "O", "O", "O", "O", "O", "O", "La", "La", "La", "La", "Al", "Al", "Al", "Al", "O", "O", "O", "O", "O", "O", "O", "O", "O", "O", "O", "O", "La", "La", "La", "La", "Al", "Al", "Al", "Al", "O", "O", "O", "O", "O", "O", "O", "O", "O", "O", "O", "O", "La", "La", "Al", "Al", "La", "La", "Al", "Al", "O", "O", "O", "O", "O", "O", "O", "O", "Ag", "Ag", "Ag", "Ag", "Ag", "Ag", "Ag", "Ag", "Ag", "Ag", "Ag", "Ag", "Ag", "Ag", "Ag", "Ag", "Ag", "Ag", "Ag", "Ag", "Ag", "Ag", "Ag", "Ag", "Ag", "Ag", "Ag", "Ag", "Ag", "Ag", "Ag", "Ag", "Ag", "Ag", "Ag", "Ag", "Ag", "Ag", "Ag", "Ag", "Ag", "Ag", "Ag", "Ag"], "positions_angstrom": [[-2.1, -3.542, 5.5], [0.993, -7.912, 5.5], [-4.033, -7.357, 5.5], [-0.94, -11.727, 5.5], [-3.088, -5.456, 6.442], [0.005, -9.826, 6.442], [-3.198, -8.553, 6.59], [-0.106, -12.923, 6.59], [0.142, -6.727, 6.59], [-2.95, -2.358, 6.59], [0.008, -3.283, 6.442], [3.1, -7.653, 6.442], [-4.602, -3.309, 6.476], [-1.509, -7.679, 6.476], [1.528, -5.425, 6.476], [4.621, -9.794, 6.476], [-0.852, -5.405, 7.612], [2.24, -9.774, 7.612], [0.799, -1.192, 7.612], [3.892, -5.561, 7.612], [-2.338, -3.126, 8.087], [0.755, -7.495, 8.087], [-3.719, -7.72, 8.087], [-0.627, -12.09, 8.087], [1.563, -5.452, 9.212], [4.655, -9.821, 9.212], [-1.523, -7.638, 9.212], [-4.616, -3.268, 9.212], [-1.523, -4.365, 9.183], [1.569, -8.734, 9.183], [-4.617, -6.54, 9.183], [-1.524, -10.909, 9.183], [0.078, -3.355, 9.175], [3.17, -7.725, 9.175], [-3.133, -5.365, 9.175], [-0.04, -9.735, 9.175], [0.663, -1.079, 10.459], [3.755, -5.448, 10.459], [-0.791, -5.57, 10.459], [2.301, -9.94, 10.459], [-2.165, -3.263, 10.608], [0.928, -7.633, 10.608], [-3.792, -7.511, 10.608], [-0.699, -11.88, 10.608], [-3.066, -5.442, 11.849], [0.031, -9.814, 11.85], [0.026, -3.262, 11.849], [3.119, -7.626, 11.852], [-3.058, -8.721, 11.884], [0.036, -13.09, 11.885], [0.028, -6.534, 11.884], [-3.066, -2.166, 11.885], [-4.543, -3.348, 11.889], [-1.451, -7.716, 11.887], [1.511, -5.353, 11.891], [4.602, -9.721, 11.892], [-0.878, -5.356, 12.986], [2.221, -9.726, 12.988], [0.83, -1.22, 12.992], [3.932, -5.582, 12.995], [-3.718, -7.693, 13.457], [-0.616, -12.058, 13.463], [-2.321, -3.126, 13.461], [0.777, -7.491, 13.454], [1.581, -5.425, 14.633], [4.669, -9.794, 14.615], [-1.422, -4.486, 14.466], [1.678, -8.848, 14.461], [-1.497, -7.628, 14.609], [-4.591, -3.257, 14.647], [-4.706, -6.398, 14.467], [-1.604, -10.758, 14.475], [0.064, -3.301, 14.54], [3.154, -7.651, 14.528], [-3.09, -5.392, 14.545], [0.013, -9.754, 14.547], [-5.551, -5.234, 15.583], [-2.452, -9.583, 15.585], [-0.594, -5.685, 15.553], [2.509, -10.022, 15.573], [-2.59, -8.576, 17.772], [-7.009, -10.546, 17.792], [-5.355, -8.122, 17.828], [-1.393, -11.375, 17.772], [0.243, -8.951, 17.809], [-4.225, -10.996, 17.866], [-0.276, -14.101, 17.803], [1.39, -11.714, 17.928], [-3.113, -13.714, 17.774], [2.546, -14.512, 17.748], [-1.985, -16.496, 17.802], [-4.106, -9.289, 20.128], [-2.421, -6.909, 20.076], [-6.909, -8.89, 20.127], [-2.972, -12.081, 20.123], [-1.313, -9.692, 20.112], [-5.812, -11.661, 20.131], [-1.854, -14.832, 20.099], [-0.171, -12.466, 20.147], [-4.662, -14.416, 20.16], [0.952, -15.223, 20.133], [2.647, -12.883, 20.133], [-5.672, -10.008, 22.439], [-3.989, -7.625, 22.439], [-2.306, -5.242, 22.439], [-4.546, -12.789, 22.439], [-2.863, -10.406, 22.439], [-1.181, -8.022, 22.439], [-3.421, -15.57, 22.439], [-1.738, -13.186, 22.439], [-0.055, -10.803, 22.439], [-0.612, -15.967, 22.439], [1.07, -13.584, 22.439], [-2.678, -8.684, 24.792], [-7.169, -10.67, 24.792], [-5.486, -8.287, 24.792], [-1.552, -11.465, 24.792], [0.131, -9.082, 24.792], [-4.36, -11.068, 24.792], [-0.427, -14.246, 24.792], [1.256, -11.862, 24.792], [-3.235, -13.848, 24.792], [2.382, -14.643, 24.792], [-2.109, -16.629, 24.792]]}, "run_times": ["search of a film's placings with PET-MAD (124 atoms): 63 s on 16 vCPUs (AMD EPYC).", "r²SCAN+rVV10 relaxation of a slab, 5 runs (44 to 124 atoms): 43 to 486 s each on 16 vCPUs (AMD EPYC, Intel Xeon).", "r²SCAN+rVV10 levels of a slab (124 atoms): 154 s on 16 vCPUs (Intel Xeon)."]}